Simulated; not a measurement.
{"series": "on bare Al(111): first a precursor of Si dissociates at its bond to Cl; and in this step the two parts join again and leave", "what_changes": "the rest of the precursor", "about": "These values are gathered from the members' own records, and the series may have further members that aren't given here. A pair of members is compared in the methods that have both. The methods disagree on it if two put it in opposite orders, each by more than any stated margin, and it's otherwise too close to tell if one is within that margin. Signs are counted likewise. A percentage is null where the mean size is within the margin. Agreement between methods doesn't show that they're right.", "quantities": [{"quantity": "the barrier from the lowest earlier minimum on the surface to the saddle, in eV", "methods_and_checks": ["Plane-wave PAW DFT on slabs in the DFT code, with no zero-point terms. A learned potential proposed the structures, r²SCAN+rVV10 converged them, and any other method is a single point on those. This sort of step hasn't been checked against measurements. Where 17 of our saddles' energies from the gas were set against experiments, mostly for small molecules on silicon and metals, r²SCAN+rVV10 was off by 0.38 eV on average (70% of their mean size), and too low in 16. On the same structures the error was 0.30 eV (55%) in rev-vdW-DF2, 0.28 eV (51%) in RPBE. RPBE has no dispersion term, so can put a state that dispersion binds, as it does a large adsorbed molecule, far too high. The methods' agreement is therefore also counted without it."], "members": [{"member": "SiH₃Cl", "note": "Its own record lists a doubt. The program warned of one of its states in rev-vdW-DF2.", "r²SCAN+rVV10": 1.15, "rev-vdW-DF2": 1.11, "RPBE": 1.15}, {"member": "SiMe₃Cl", "r²SCAN+rVV10": 1.25, "rev-vdW-DF2": 1.21, "RPBE": 1.17}], "agreement": {"margin": 0.03, "all methods but RPBE": {"on_each_member's_sign": {"agree": 2, "disagree": 0}, "on_each_pair's_order": {"agree": 1, "disagree": 0}}, "all methods": {"on_each_member's_sign": {"agree": 2, "disagree": 0}, "on_each_pair's_order": {"agree": 0, "disagree": 0, "too_close_to_tell": 1}}, "rev-vdW-DF2 against r²SCAN+rVV10": {"on_each_member's_sign": {"agree": 2, "disagree": 0}, "on_each_pair's_order": {"agree": 1, "disagree": 0}, "mean_difference": -0.04, "mean_absolute_difference_as_percent_of_the_mean_size": 3.3, "mean_absolute_difference_in_changes_between_members_as_percent_of_their_mean_size": 0.0}, "RPBE against r²SCAN+rVV10": {"on_each_member's_sign": {"agree": 2, "disagree": 0}, "on_each_pair's_order": {"agree": 0, "disagree": 0, "too_close_to_tell": 1}, "mean_difference": -0.04, "mean_absolute_difference_as_percent_of_the_mean_size": 3.3, "mean_absolute_difference_in_changes_between_members_as_percent_of_their_mean_size": 80.0}}}, {"quantity": "the largest rise on the whole way from the reactants to the products, any desorption included, in eV", "methods_and_checks": ["Plane-wave PAW DFT on slabs in the DFT code, with no zero-point terms. A learned potential proposed the structures, r²SCAN+rVV10 converged them, and any other method is a single point on those. This sort of step hasn't been checked against measurements. Where 17 of our saddles' energies from the gas were set against experiments, mostly for small molecules on silicon and metals, r²SCAN+rVV10 was off by 0.38 eV on average (70% of their mean size), and too low in 16. On the same structures the error was 0.30 eV (55%) in rev-vdW-DF2, 0.28 eV (51%) in RPBE. RPBE has no dispersion term, so can put a state that dispersion binds, as it does a large adsorbed molecule, far too high. The methods' agreement is therefore also counted without it."], "members": [{"member": "SiH₃Cl", "note": "Its own record lists a doubt. The program warned of one of its states in rev-vdW-DF2.", "r²SCAN+rVV10": 1.15, "rev-vdW-DF2": 1.11, "RPBE": 1.15}, {"member": "SiMe₃Cl", "r²SCAN+rVV10": 1.25, "rev-vdW-DF2": 1.21, "RPBE": 1.17}], "agreement": {"margin": 0.03, "all methods but RPBE": {"on_each_member's_sign": {"agree": 2, "disagree": 0}, "on_each_pair's_order": {"agree": 1, "disagree": 0}}, "all methods": {"on_each_member's_sign": {"agree": 2, "disagree": 0}, "on_each_pair's_order": {"agree": 0, "disagree": 0, "too_close_to_tell": 1}}, "rev-vdW-DF2 against r²SCAN+rVV10": {"on_each_member's_sign": {"agree": 2, "disagree": 0}, "on_each_pair's_order": {"agree": 1, "disagree": 0}, "mean_difference": -0.04, "mean_absolute_difference_as_percent_of_the_mean_size": 3.3, "mean_absolute_difference_in_changes_between_members_as_percent_of_their_mean_size": 0.0}, "RPBE against r²SCAN+rVV10": {"on_each_member's_sign": {"agree": 2, "disagree": 0}, "on_each_pair's_order": {"agree": 0, "disagree": 0, "too_close_to_tell": 1}, "mean_difference": -0.04, "mean_absolute_difference_as_percent_of_the_mean_size": 3.3, "mean_absolute_difference_in_changes_between_members_as_percent_of_their_mean_size": 80.0}}}, {"quantity": "the reaction energy, in eV", "methods_and_checks": ["Plane-wave PAW DFT on slabs in the DFT code, with no zero-point terms. A learned potential proposed the structures, r²SCAN+rVV10 converged them, and any other method is a single point on those. This sort of step hasn't been checked against measurements. Where 17 of our saddles' energies from the gas were set against experiments, mostly for small molecules on silicon and metals, r²SCAN+rVV10 was off by 0.38 eV on average (70% of their mean size), and too low in 16. On the same structures the error was 0.30 eV (55%) in rev-vdW-DF2, 0.28 eV (51%) in RPBE. RPBE has no dispersion term, so can put a state that dispersion binds, as it does a large adsorbed molecule, far too high. The methods' agreement is therefore also counted without it."], "members": [{"member": "SiH₃Cl", "note": "Its own record lists a doubt.", "r²SCAN+rVV10": 0.66, "rev-vdW-DF2": 0.75, "RPBE": 0.17}, {"member": "SiMe₃Cl", "r²SCAN+rVV10": 0.49, "rev-vdW-DF2": 0.63, "RPBE": -0.28}], "agreement": {"margin": 0.03, "all methods but RPBE": {"on_each_member's_sign": {"agree": 2, "disagree": 0}, "on_each_pair's_order": {"agree": 1, "disagree": 0}}, "all methods": {"on_each_member's_sign": {"agree": 1, "disagree": 1}, "on_each_pair's_order": {"agree": 1, "disagree": 0}}, "rev-vdW-DF2 against r²SCAN+rVV10": {"on_each_member's_sign": {"agree": 2, "disagree": 0}, "on_each_pair's_order": {"agree": 1, "disagree": 0}, "mean_difference": 0.115, "mean_absolute_difference_as_percent_of_the_mean_size": 20.0, "mean_absolute_difference_in_changes_between_members_as_percent_of_their_mean_size": 29.4}, "RPBE against r²SCAN+rVV10": {"on_each_member's_sign": {"agree": 1, "disagree": 1}, "on_each_pair's_order": {"agree": 1, "disagree": 0}, "mean_difference": -0.63, "mean_absolute_difference_as_percent_of_the_mean_size": 109.6, "mean_absolute_difference_in_changes_between_members_as_percent_of_their_mean_size": 164.7}}}]}